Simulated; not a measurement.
{"formula": "TlBrF", "space_group": "Pm", "property": "one free layer's structure and bands, and the energy to peel it off the crystal", "method": {"name": "r²SCAN+rVV10", "program": "dft", "known_error": "In our tests its exfoliation energies lay within the wide scatter of measurements for three crystals and 35% under the one measurement for a fourth, the gaps of 11 monolayers were on average a fifth narrower than tunnelling spectra give on a substrate (which itself narrows them), and the ionisation energies of three dichalcogenides were within 0.15 eV of the usual values on a substrate, so that with the narrow gaps their affinities came out 0.4 to 0.6 eV too large, while wide-gap BN's ionisation energy was 1.5 eV too small."}, "notes": ["A layer's two faces differ, and the crystal's layers all point one way, so the free layer's energy includes that of the field across it, which the crystal lacks.", "The layer is polar, so its ionisation energies and affinities are for its lower face and then its upper one, by the heights in its structure.", "The layer's values leave out spin–orbit coupling, which can narrow a gap by up to about 1 eV, and move its edges, where they have Tl states.", "The shortest contact between the crystal's layers is Br–F.", "The layer was relaxed with about 14 Å of vacuum between its images, keeping its symmetry, and wasn't tested for distortions or unstable vibrations. Its cell is converged to about 0.3% by its stress, with any steps made between relaxations in fixed cells.", "The space group and the ground state are the bulk crystal's, as are the sizes of the errors in the later notes, though their warnings about the method hold for the layer too.", "The remaining notes are on the crystal's structure and ground state.", "The gap of a halide in r²SCAN+rVV10 is typically 25 to 35% too narrow, by our tests."], "caution": "Some of these results are doubtful; see the notes after them.", "values": {"exfoliation_energy_meV_per_Å2": 18.1, "exfoliation_energy_meV_per_atom": 80, "layer_band_gap_eV": 2.28, "layer_gap_is_direct": true, "layer_valence_top_at": "Γ", "layer_conduction_bottom_at": "Γ", "layer_ionisation_energy_eV": [6.46, 7.44], "layer_electron_affinity_eV": [4.18, 5.16], "layer_step_in_vacuum_level_eV": 0.98, "layer_magnetic_order": "none", "layer_thickness_between_outermost_nuclei_Å": 2.95, "layer_strain_when_freed_percent": {"least": -0.3, "greatest": 0.6}, "layer_spacing_in_the_crystal_Å": 5.59, "shortest_contact_between_layers_Å": 3.28}, "structure": {"free_layer": {"layer_group_in_its_standard_setting": "pm11", "cell": {"a": 3.842, "b": 6.885, "gamma": 90.0}, "columns": ["element", "x", "y", "height_Å"], "atoms": [["Tl", 0.0, 0.1251, -1.474], ["Tl", 0.5, 0.6298, -0.039], ["Br", 0.5, 0.2835, 0.951], ["Br", 0.0, 0.8193, 1.474], ["F", 0.5, 0.8724, -1.376], ["F", 0.0, 0.5457, -1.173]], "relaxed_in": "r²SCAN+rVV10"}, "bulk_crystal": {"cell": {"a": 5.614, "b": 3.854, "c": 6.846, "beta": 95.37}, "sites": [["Tl", "1a", 0, 0, 0], ["Tl", "1b", 0.2975, 0.5, 0.5166], ["Br", "1a", 0.5728, 0, 0.3546], ["Br", "1b", 0.4823, 0.5, 0.88], ["F", "1a", 0.1067, 0, 0.595], ["F", "1b", 0.0533, 0.5, 0.259]], "relaxed_in": "r²SCAN+rVV10", "starting_structure": "a calculated one from the Alexandria database"}}, "ground_state": {"method": "r²SCAN+rVV10", "program": "dft", "energy_above_hull_meV_per_atom": 24, "magnetic_order": "none"}, "notes_on_the_results": {"notes": ["Where the edges lie is less sure than the gap, since other valleys may come close.", "The layer's gap in HSE06 isn't given, since that is set up only for a layer with a gap of its own whose two faces' vacuum levels differ by under 0.5 eV.", "In the DFT code's r²SCAN+rVV10, with no dipole correction, the layer's gap is 2.25 eV with spin–orbit coupling and 2.28 eV without. Without the dipole correction, the field of the layer's images can move both these results, so neither can be set against the 2.28 eV that it has with that correction.", "The gap with spin–orbit coupling isn't given as a value, since its run lacks a dipole correction."]}, "run_times": {"this_property": ["r²SCAN+rVV10 single point, 13 runs (6 atoms): from 7 s to 19 s (both of those: 120 k-points) on 4 vCPUs (Intel Xeon), summing to 2.6 min.", "r²SCAN+rVV10 relaxation in a fixed cell, 4 runs (6 atoms, 24 k-points, cell with vacuum): from 17 s (6 steps) to 22 s (8 steps) on 4 vCPUs (Intel Xeon), summing to 79 s.", "r²SCAN+rVV10 single point with band energies, 2 runs (6 atoms, bands at 53 k-points, cell with vacuum): 8 s (24 k-points) and 9 s (20 k-points) on 16 vCPUs (Intel Xeon).", "r²SCAN+rVV10 single point with band energies, 2 runs (6 atoms, bands at 16 k-points, cell with vacuum): 11 s (24 k-points) and 14 s (20 k-points) on 4 vCPUs (Intel Xeon).", "r²SCAN+rVV10+SOC single point with band energies (6 atoms, 16 k-points, bands at 10 k-points, cell with vacuum): 7 s on 16 vCPUs (AMD EPYC).", "Together these used 24 vCPU-minutes."]}}